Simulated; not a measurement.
{"material": "amorphous Sc₂O₃ on SiGe₃", "family": "amorphous insulators on silicon, germanium and other cubic channels", "design": {"channel": "SiGe3", "host": "Sc", "guest": null, "share": 0.5, "nitrogen": 0}, "what": "one periodic stack of amorphous Sc₂O₃ and SiGe₃(001), with two interfaces", "formula": "Sc50Ge64O91Si24", "method": "A stack is periodic, with two abrupt interfaces on SiGe₃(001), and has no native oxide, interlayer, hydrogen or fixed charge. The insulator has just enough extra anions to take the electrons of the faces' cut bonds. The channel is an unstrained, ordered cell of eight atoms, and not a random alloy. The insulator was melted and quenched between the faces by the learned potential PET-MAD, with every mass set to 25 u, under restraints that keep the channel whole, its back bonds free of anions, the anions apart and the film unpolarised. Then r²SCAN relaxed it for up to about eight steps at one k-point, with the channel's inner planes held, and lined up the two sides by the potentials at their atoms. The insulator's edges are medians over 6 cells of the glass alone, which PET-MAD quenched and r²SCAN relaxed. They are from PBE0 with 1/ε∞ of exact exchange, in one snapshot of PET-MAD's zero-point and 300 K vibrations. The channel's edges are HSE06's at r²SCAN's lattice, with the valence edge raised as spin–orbit coupling raises r²SCAN's. The code is our DFT code, but for the channel's lattice and spin–orbit shift and the glass's ε∞, which are VASP's.", "check_against_measurements": {"summary": "This method failed its check, against internal photoemission from one group on 12 channels and photoemission from seven groups on silicon. Between channels, a change in the insulator's conduction edge over the channel's valence edge was 0.68 eV off (root mean square), where 0.5 was allowed and predicting no change gives 0.70. A change of insulator was 0.69 eV off for electrons, against 0.64, and 0.87 for holes, against 0.92. Without silica, both were about twice as far off as predicting no change. Against internal photoemission, the conduction edges of insulators other than silica lay 0.5 eV too low on silicon, on average, and 0.5 eV too high on germanium. Barriers for holes were 0.7 eV too high on average, and Al₂O₃'s and HfO₂'s on silicon 0.9 to 2.3 eV too high. Nine of the alloy channels weren't compared, SiGe among them. The channel's gap, which the barrier for electrons subtracts, is unchecked, as are the density, the permittivity and the bonds.", "properties": {}}, "caveats": ["The potential feels no long-range field, and it sets where the ions near the interface end up, and so the interface's dipole. Melting eight pairs again in r²SCAN moved their mean barriers by up to 0.7 eV, and the standard errors leave that out.", "A stack has a gap if r²SCAN gives it over 0.3 eV at its one k-point. The others are averaged in, and the mean is unsound if they are the majority.", "By our own rule, a cell is partly crystallised if its cations' strongest Bragg peak is over half a perfect crystal's. Glassy ones have 0.15 to 0.4 of it, and some lie between.", "The hybrid's gaps of these glasses can miss those of real films by about 2 eV either way. Silica's is 9.9 eV against a measured 8.9 (Afanas'ev and Stesmans, 2000)."], "this_stack": {"electron_barrier_ev": 2.069, "hole_barrier_ev": 2.89, "r2scan_gap_at_one_k_point_ev": 1.156}, "mean_of_all_stacks": {"electron_barrier_ev": 2.177, "hole_barrier_ev": 2.783, "percent_with_a_gap": 90.0}, "partly_crystallised": false, "strongest_bragg_peak_of_the_cations": 0.25, "mean_atom_of_the_channel_faces": {"bonds_to_insulator_anions": 2.0, "bonds_to_insulator_cations": 0.0, "bonds_along_the_face": 0.0, "share_with_under_four_bonds": 0.0}, "largest_force_left_ev_angstrom": 0.086, "quench_ps": 14.7, "structure_from_learned_potential": {"lattice_angstrom": [[11.229, 0.0, 0.0], [0.0, 11.229, 0.0], [0.0, 0.0, 30.87]], "sites_fractional": [["Ge", 0.0104, 0.9985, 0.4539], ["Ge", 0.2453, 0.2816, 0.4539], ["Ge", 0.9829, 0.4936, 0.4515], ["Ge", 0.2658, 0.7687, 0.4539], ["Ge", 0.4818, 0.9966, 0.4558], ["Ge", 0.7776, 0.2729, 0.449], ["Ge", 0.4872, 0.4733, 0.4566], ["Ge", 0.7739, 0.8043, 0.4676], ["Ge", 0.3603, 0.1292, 0.4109], ["Ge", 0.3783, 0.6205, 0.4116], ["Ge", 0.8863, 0.1281, 0.4071], ["Ge", 0.8611, 0.6419, 0.4152], ["Si", 0.1238, 0.3923, 0.4045], ["Si", 0.132, 0.8783, 0.407], ["Si", 0.629, 0.3788, 0.4079], ["Si", 0.6344, 0.8911, 0.4135], ["Si", 0.2497, 0.0016, 0.3633], ["Si", 0.2545, 0.5064, 0.3631], ["Si", 0.7538, 0.0039, 0.365], ["Si", 0.7494, 0.5075, 0.3657], ["Ge", 0.0078, 0.2553, 0.3626], ["Ge", 0.999, 0.7508, 0.3662], ["Ge", 0.4995, 0.2499, 0.3658], ["Ge", 0.5083, 0.755, 0.368], ["Ge", 0.1264, 0.1236, 0.3183], ["Ge", 0.3736, 0.3764, 0.3183], ["Ge", 0.1264, 0.6236, 0.3183], ["Ge", 0.3736, 0.8764, 0.3183], ["Ge", 0.6264, 0.1236, 0.3183], ["Ge", 0.8736, 0.3764, 0.3183], ["Ge", 0.6264, 0.6236, 0.3183], ["Ge", 0.8736, 0.8764, 0.3183], ["Ge", 0.0014, 0.9986, 0.2718], ["Ge", 0.2486, 0.2514, 0.2718], ["Ge", 0.0014, 0.4986, 0.2718], ["Ge", 0.2486, 0.7514, 0.2718], ["Ge", 0.5014, 0.9986, 0.2718], ["Ge", 0.7486, 0.2514, 0.2718], ["Ge", 0.5014, 0.4986, 0.2718], ["Ge", 0.7486, 0.7514, 0.2718], ["Ge", 0.3736, 0.1236, 0.2263], ["Ge", 0.3736, 0.6236, 0.2263], ["Ge", 0.8736, 0.1236, 0.2263], ["Ge", 0.8736, 0.6236, 0.2263], ["Si", 0.1264, 0.3764, 0.2263], ["Si", 0.1264, 0.8764, 0.2263], ["Si", 0.6264, 0.3764, 0.2263], ["Si", 0.6264, 0.8764, 0.2263], ["Si", 0.2486, 0.9986, 0.1819], ["Si", 0.2486, 0.4986, 0.1819], ["Si", 0.7486, 0.9986, 0.1819], ["Si", 0.7486, 0.4986, 0.1819], ["Ge", 0.0014, 0.2514, 0.1819], ["Ge", 0.0014, 0.7514, 0.1819], ["Ge", 0.5014, 0.2514, 0.1819], ["Ge", 0.5014, 0.7514, 0.1819], ["Ge", 0.1264, 0.1236, 0.1364], ["Ge", 0.3736, 0.3764, 0.1364], ["Ge", 0.1264, 0.6236, 0.1364], ["Ge", 0.3736, 0.8764, 0.1364], ["Ge", 0.6264, 0.1236, 0.1364], ["Ge", 0.8736, 0.3764, 0.1364], ["Ge", 0.6264, 0.6236, 0.1364], ["Ge", 0.8736, 0.8764, 0.1364], ["Ge", 0.9972, 0.9983, 0.0882], ["Ge", 0.2525, 0.2529, 0.0878], ["Ge", 0.9982, 0.4998, 0.0881], ["Ge", 0.2517, 0.7535, 0.0885], ["Ge", 0.4993, 0.9989, 0.0874], ["Ge", 0.7488, 0.2532, 0.0872], ["Ge", 0.4993, 0.4967, 0.0881], ["Ge", 0.7534, 0.7525, 0.0872], ["Ge", 0.3723, 0.1229, 0.0396], ["Ge", 0.3726, 0.622, 0.0422], ["Ge", 0.8658, 0.1177, 0.0405], ["Ge", 0.8733, 0.6207, 0.0388], ["Si", 0.1314, 0.3841, 0.0435], ["Si", 0.1303, 0.8814, 0.0431], ["Si", 0.6244, 0.3783, 0.0404], ["Si", 0.6331, 0.8828, 0.0419], ["Si", 0.2265, 0.0203, 0.9954], ["Si", 0.2364, 0.5168, 0.9952], ["Si", 0.727, 0.0162, 0.9904], ["Si", 0.7249, 0.5172, 0.9942], ["Ge", 0.0213, 0.2336, 0.0029], ["Ge", 0.0342, 0.7304, 0.9975], ["Ge", 0.5194, 0.2304, 0.9923], ["Ge", 0.5264, 0.7319, 0.0003], ["O", 0.5805, 0.6265, 0.7335], ["Sc", 0.9758, 0.2262, 0.6194], ["O", 0.8214, 0.9517, 0.8343], ["O", 0.2174, 0.3633, 0.6827], ["Sc", 0.9611, 0.9543, 0.5495], ["O", 0.7907, 0.9492, 0.9515], ["Sc", 0.8945, 0.8716, 0.9049], ["O", 0.1278, 0.6419, 0.7917], ["O", 0.3691, 0.6647, 0.7896], ["Sc", 0.4341, 0.7482, 0.7297], ["O", 0.7772, 0.4457, 0.9542], ["Sc", 0.5851, 0.3411, 0.6263], ["O", 0.7875, 0.7107, 0.7092], ["O", 0.4731, 0.2959, 0.6745], ["O", 0.2969, 0.9988, 0.5698], ["O", 0.8851, 0.3768, 0.4693], ["Sc", 0.478, 0.1013, 0.5699], ["O", 0.2081, 0.6172, 0.6313], ["O", 0.9916, 0.0368, 0.8911], ["Sc", 0.2526, 0.5476, 0.7564], ["O", 0.4806, 0.2675, 0.9379], ["Sc", 0.8533, 0.3493, 0.908], ["Sc", 0.5698, 0.1691, 0.8902], ["O", 0.5466, 0.0666, 0.6354], ["O", 0.9018, 0.9007, 0.4798], ["Sc", 0.8301, 0.3491, 0.7951], ["Sc", 0.1839, 0.6392, 0.5591], ["Sc", 0.214, 0.794, 0.802], ["O", 0.618, 0.8704, 0.7758], ["Sc", 0.8168, 0.3423, 0.6856], ["O", 0.1394, 0.2868, 0.5997], ["O", 0.9535, 0.4728, 0.8121], ["Sc", 0.7243, 0.0297, 0.7722], ["Sc", 0.1069, 0.417, 0.8466], ["O", 0.0067, 0.7935, 0.5661], ["Sc", 0.5094, 0.9369, 0.8243], ["O", 0.6532, 0.1118, 0.7168], ["Sc", 0.182, 0.9941, 0.6363], ["O", 0.7254, 0.7905, 0.5206], ["O", 0.0656, 0.936, 0.6843], ["O", 0.2149, 0.2866, 0.883], ["Sc", 0.1085, 0.6717, 0.8995], ["O", 0.6623, 0.4607, 0.6703], ["O", 0.7823, 0.7257, 0.8967], ["O", 0.8657, 0.4254, 0.7382], ["O", 0.4316, 0.9385, 0.7064], ["Sc", 0.1022, 0.4815, 0.6542], ["O", 0.4927, 0.7803, 0.947], ["O", 0.0751, 0.0355, 0.5051], ["Sc", 0.1878, 0.1404, 0.5516], ["Sc", 0.8651, 0.6093, 0.8522], ["Sc", 0.9824, 0.5649, 0.7595], ["O", 0.0135, 0.7829, 0.944], ["O", 0.2743, 0.8468, 0.6428], ["O", 0.475, 0.0181, 0.8846], ["O", 0.6337, 0.6226, 0.9761], ["O", 0.1001, 0.9245, 0.782], ["Sc", 0.384, 0.6154, 0.6299], ["Sc", 0.7304, 0.0814, 0.6587], ["O", 0.8678, 0.9368, 0.7436], ["Sc", 0.3575, 0.3854, 0.9008], ["O", 0.1476, 0.6215, 0.9745], ["Sc", 0.0879, 0.1812, 0.9079], ["O", 0.922, 0.2757, 0.5611], ["O", 0.7952, 0.0206, 0.5674], ["O", 0.3768, 0.3584, 0.4731], ["O", 0.747, 0.6924, 0.6093], ["Sc", 0.069, 0.3965, 0.5452], ["O", 0.4992, 0.7867, 0.8637], ["O", 0.5111, 0.7349, 0.6576], ["O", 0.5012, 0.5408, 0.8852], ["O", 0.7264, 0.1953, 0.4933], ["O", 0.9824, 0.2781, 0.9496], ["O", 0.1658, 0.2645, 0.5033], ["Sc", 0.4775, 0.1171, 0.6955], ["O", 0.3986, 0.3935, 0.7613], ["O", 0.8778, 0.694, 0.7891], ["O", 0.2807, 0.9559, 0.9539], ["O", 0.5231, 0.895, 0.5787], ["O", 0.0335, 0.533, 0.5873], ["O", 0.0038, 0.5315, 0.8897], ["O", 0.3906, 0.8658, 0.4706], ["Sc", 0.6985, 0.8566, 0.5811], ["O", 0.9983, 0.769, 0.8594], ["Sc", 0.7578, 0.1992, 0.5553], ["O", 0.3056, 0.4452, 0.9589], ["O", 0.2519, 0.5207, 0.8695], ["Sc", 0.6123, 0.6897, 0.9009], ["O", 0.6402, 0.3669, 0.7812], ["O", 0.2589, 0.7705, 0.8739], ["O", 0.2546, 0.7959, 0.7328], ["O", 0.3569, 0.703, 0.5738], ["O", 0.1675, 0.398, 0.7811], ["O", 0.4918, 0.306, 0.8529], ["O", 0.6274, 0.1144, 0.9737], ["Sc", 0.7011, 0.7125, 0.7708], ["Sc", 0.2735, 0.9923, 0.7461], ["Sc", 0.8856, 0.8422, 0.6851], ["O", 0.9027, 0.1524, 0.6813], ["O", 0.1526, 0.1337, 0.7395], ["Sc", 0.306, 0.2831, 0.6349], ["O", 0.4932, 0.0437, 0.5092], ["O", 0.4392, 0.4495, 0.6086], ["O", 0.2223, 0.7562, 0.5082], ["O", 0.3728, 0.5823, 0.7014], ["Sc", 0.8713, 0.1181, 0.853], ["O", 0.3856, 0.1535, 0.7519], ["O", 0.9779, 0.2716, 0.8634], ["Sc", 0.3776, 0.6428, 0.8535], ["O", 0.1329, 0.1254, 0.978], ["O", 0.0495, 0.5311, 0.5003], ["O", 0.5826, 0.2532, 0.5681], ["O", 0.7483, 0.2023, 0.8899], ["Sc", 0.5086, 0.4637, 0.7191], ["O", 0.9873, 0.7188, 0.6555], ["O", 0.9515, 0.385, 0.6519], ["Sc", 0.9959, 0.0647, 0.7297], ["Sc", 0.2479, 0.2834, 0.7416], ["Sc", 0.3725, 0.8534, 0.5412], ["Sc", 0.3846, 0.8815, 0.9095], ["Sc", 0.1567, 0.7453, 0.6794], ["O", 0.2442, 0.4775, 0.5476], ["O", 0.3011, 0.1143, 0.6575], ["O", 0.747, 0.246, 0.6293], ["Sc", 0.9246, 0.67, 0.5988], ["O", 0.5197, 0.5036, 0.5101], ["O", 0.3492, 0.9266, 0.799], ["O", 0.6722, 0.6248, 0.8275], ["O", 0.7656, 0.9123, 0.6458], ["O", 0.5953, 0.1013, 0.8137], ["Sc", 0.9469, 0.857, 0.8036], ["O", 0.3492, 0.2305, 0.5696], ["O", 0.1097, 0.5774, 0.7104], ["O", 0.0586, 0.0616, 0.5933], ["Sc", 0.4022, 0.4016, 0.5447], ["Sc", 0.4487, 0.8967, 0.6417], ["Sc", 0.6734, 0.6474, 0.6682], ["O", 0.8554, 0.1671, 0.7865], ["Sc", 0.6087, 0.4617, 0.8391], ["Sc", 0.5048, 0.2486, 0.7913], ["O", 0.7715, 0.4319, 0.8578]]}, "structure_after_r2scan": {"lattice_angstrom": [[11.229, 0.0, 0.0], [0.0, 11.229, 0.0], [0.0, 0.0, 30.87]], "sites_fractional": [["Ge", 0.0, 0.9878, 0.4543], ["Ge", 0.2437, 0.2746, 0.4545], ["Ge", 0.9837, 0.4877, 0.4515], ["Ge", 0.2642, 0.7625, 0.4554], ["Ge", 0.4782, 0.9902, 0.4561], ["Ge", 0.7767, 0.2712, 0.4504], ["Ge", 0.4842, 0.4649, 0.4588], ["Ge", 0.7615, 0.8007, 0.4665], ["Ge", 0.3573, 0.1235, 0.4117], ["Ge", 0.3757, 0.6146, 0.4134], ["Ge", 0.8838, 0.1257, 0.4083], ["Ge", 0.8603, 0.6382, 0.4168], ["Si", 0.1235, 0.3871, 0.4052], ["Si", 0.1287, 0.8721, 0.4088], ["Si", 0.6277, 0.3761, 0.4094], ["Si", 0.6297, 0.8902, 0.4126], ["Si", 0.246, 0.9977, 0.3636], ["Si", 0.2525, 0.5033, 0.3632], ["Si", 0.7524, 0.0028, 0.3646], ["Si", 0.7475, 0.5054, 0.3661], ["Ge", 0.006, 0.2523, 0.3627], ["Ge", 0.9964, 0.7475, 0.3661], ["Ge", 0.4978, 0.2482, 0.3661], ["Ge", 0.5047, 0.7517, 0.3679], ["Ge", 0.1264, 0.1236, 0.3183], ["Ge", 0.3736, 0.3764, 0.3183], ["Ge", 0.1264, 0.6236, 0.3183], ["Ge", 0.3736, 0.8764, 0.3183], ["Ge", 0.6264, 0.1236, 0.3183], ["Ge", 0.8736, 0.3764, 0.3183], ["Ge", 0.6264, 0.6236, 0.3183], ["Ge", 0.8736, 0.8764, 0.3183], ["Ge", 0.0014, 0.9986, 0.2718], ["Ge", 0.2486, 0.2514, 0.2718], ["Ge", 0.0014, 0.4986, 0.2718], ["Ge", 0.2486, 0.7514, 0.2718], ["Ge", 0.5014, 0.9986, 0.2718], ["Ge", 0.7486, 0.2514, 0.2718], ["Ge", 0.5014, 0.4986, 0.2718], ["Ge", 0.7486, 0.7514, 0.2718], ["Ge", 0.3736, 0.1236, 0.2263], ["Ge", 0.3736, 0.6236, 0.2263], ["Ge", 0.8736, 0.1236, 0.2263], ["Ge", 0.8736, 0.6236, 0.2263], ["Si", 0.1264, 0.3764, 0.2263], ["Si", 0.1264, 0.8764, 0.2263], ["Si", 0.6264, 0.3764, 0.2263], ["Si", 0.6264, 0.8764, 0.2263], ["Si", 0.2486, 0.9986, 0.1819], ["Si", 0.2486, 0.4986, 0.1819], ["Si", 0.7486, 0.9986, 0.1819], ["Si", 0.7486, 0.4986, 0.1819], ["Ge", 0.0014, 0.2514, 0.1819], ["Ge", 0.0014, 0.7514, 0.1819], ["Ge", 0.5014, 0.2514, 0.1819], ["Ge", 0.5014, 0.7514, 0.1819], ["Ge", 0.1264, 0.1236, 0.1364], ["Ge", 0.3736, 0.3764, 0.1364], ["Ge", 0.1264, 0.6236, 0.1364], ["Ge", 0.3736, 0.8764, 0.1364], ["Ge", 0.6264, 0.1236, 0.1364], ["Ge", 0.8736, 0.3764, 0.1364], ["Ge", 0.6264, 0.6236, 0.1364], ["Ge", 0.8736, 0.8764, 0.1364], ["Ge", 0.9984, 0.9956, 0.0888], ["Ge", 0.254, 0.2499, 0.0888], ["Ge", 0.9988, 0.4976, 0.089], ["Ge", 0.2529, 0.7512, 0.0893], ["Ge", 0.5005, 0.9966, 0.0882], ["Ge", 0.7504, 0.2502, 0.088], ["Ge", 0.5004, 0.4946, 0.0889], ["Ge", 0.7549, 0.7495, 0.0879], ["Ge", 0.372, 0.1188, 0.0403], ["Ge", 0.3715, 0.6179, 0.0429], ["Ge", 0.8661, 0.1133, 0.041], ["Ge", 0.8726, 0.6158, 0.0392], ["Si", 0.13, 0.378, 0.045], ["Si", 0.1292, 0.8755, 0.0437], ["Si", 0.6243, 0.3731, 0.0415], ["Si", 0.6318, 0.8767, 0.0429], ["Si", 0.2254, 0.0147, 0.9972], ["Si", 0.235, 0.5087, 0.9979], ["Si", 0.7269, 0.0087, 0.9927], ["Si", 0.7236, 0.5109, 0.9957], ["Ge", 0.0203, 0.2296, 0.0044], ["Ge", 0.0331, 0.7235, 0.9986], ["Ge", 0.5203, 0.2246, 0.994], ["Ge", 0.5249, 0.7266, 0.0016], ["O", 0.5744, 0.6178, 0.737], ["Sc", 0.9709, 0.2274, 0.6206], ["O", 0.8215, 0.9388, 0.8394], ["O", 0.212, 0.3534, 0.6877], ["Sc", 0.9314, 0.9748, 0.5509], ["O", 0.7882, 0.941, 0.9534], ["Sc", 0.8895, 0.8615, 0.9056], ["O", 0.1197, 0.6243, 0.7926], ["O", 0.3592, 0.6479, 0.7912], ["Sc", 0.4244, 0.7351, 0.7311], ["O", 0.7746, 0.4404, 0.9552], ["Sc", 0.5702, 0.3306, 0.6311], ["O", 0.785, 0.7005, 0.7113], ["O", 0.4638, 0.2826, 0.6798], ["O", 0.3018, 0.9783, 0.5677], ["O", 0.886, 0.3728, 0.471], ["Sc", 0.4718, 0.086, 0.5706], ["O", 0.2081, 0.6007, 0.6328], ["O", 0.9885, 0.0274, 0.8943], ["Sc", 0.244, 0.5297, 0.7565], ["O", 0.4797, 0.2579, 0.9397], ["Sc", 0.857, 0.3488, 0.9085], ["Sc", 0.5678, 0.1601, 0.8909], ["O", 0.5327, 0.0603, 0.6364], ["O", 0.8822, 0.9043, 0.4817], ["Sc", 0.8211, 0.3391, 0.7964], ["Sc", 0.1985, 0.6151, 0.5594], ["Sc", 0.2059, 0.7762, 0.8039], ["O", 0.6159, 0.8631, 0.7785], ["Sc", 0.8068, 0.3345, 0.6861], ["O", 0.1285, 0.3071, 0.6085], ["O", 0.9459, 0.4609, 0.813], ["Sc", 0.7146, 0.023, 0.7714], ["Sc", 0.1006, 0.4032, 0.8476], ["O", 0.9023, 0.8166, 0.5719], ["Sc", 0.5028, 0.9274, 0.8256], ["O", 0.6472, 0.0968, 0.7155], ["Sc", 0.1671, 0.9871, 0.6404], ["O", 0.6965, 0.7846, 0.5171], ["O", 0.0492, 0.9384, 0.6866], ["O", 0.2123, 0.2767, 0.8855], ["Sc", 0.1017, 0.6542, 0.9007], ["O", 0.6474, 0.4516, 0.6738], ["O", 0.776, 0.7152, 0.8987], ["O", 0.8543, 0.4148, 0.7397], ["O", 0.4222, 0.9242, 0.7073], ["Sc", 0.0986, 0.4633, 0.6531], ["O", 0.4876, 0.7712, 0.9481], ["O", 0.0654, 0.0233, 0.5055], ["Sc", 0.1896, 0.1105, 0.5477], ["Sc", 0.8575, 0.5997, 0.8533], ["Sc", 0.9727, 0.5534, 0.7598], ["O", 0.0096, 0.7698, 0.9448], ["O", 0.2606, 0.84, 0.644], ["O", 0.4716, 0.0079, 0.886], ["O", 0.6307, 0.6158, 0.9787], ["O", 0.0969, 0.9078, 0.7856], ["Sc", 0.3833, 0.5953, 0.6337], ["Sc", 0.7168, 0.0715, 0.6539], ["O", 0.8619, 0.9288, 0.7462], ["Sc", 0.353, 0.3758, 0.9032], ["O", 0.144, 0.6111, 0.977], ["Sc", 0.0853, 0.1706, 0.9099], ["O", 0.9186, 0.2736, 0.5624], ["O", 0.776, 0.0398, 0.5745], ["O", 0.3776, 0.3454, 0.4744], ["O", 0.7351, 0.6706, 0.6124], ["Sc", 0.0688, 0.3872, 0.545], ["O", 0.49, 0.7763, 0.8648], ["O", 0.5011, 0.7228, 0.6615], ["O", 0.4926, 0.5301, 0.8868], ["O", 0.7228, 0.2002, 0.4958], ["O", 0.9805, 0.2711, 0.951], ["O", 0.1656, 0.2491, 0.504], ["Sc", 0.468, 0.1018, 0.698], ["O", 0.3885, 0.3796, 0.7646], ["O", 0.8703, 0.6826, 0.791], ["O", 0.279, 0.9518, 0.9553], ["O", 0.5253, 0.8831, 0.5816], ["O", 0.0343, 0.5375, 0.5839], ["O", 0.9899, 0.513, 0.8923], ["O", 0.3905, 0.8576, 0.4718], ["Sc", 0.706, 0.8349, 0.5813], ["O", 0.992, 0.7513, 0.8607], ["Sc", 0.7444, 0.2131, 0.5579], ["O", 0.3051, 0.4365, 0.9619], ["O", 0.2396, 0.5124, 0.8735], ["Sc", 0.6054, 0.6805, 0.9012], ["O", 0.6268, 0.3604, 0.7815], ["O", 0.2506, 0.7579, 0.8761], ["O", 0.2444, 0.7808, 0.7336], ["O", 0.3631, 0.6874, 0.5776], ["O", 0.1605, 0.3824, 0.784], ["O", 0.4859, 0.2969, 0.8551], ["O", 0.6275, 0.108, 0.9772], ["Sc", 0.6949, 0.704, 0.7732], ["Sc", 0.2603, 0.9768, 0.7488], ["Sc", 0.879, 0.8364, 0.6866], ["O", 0.8932, 0.1548, 0.6811], ["O", 0.14, 0.12, 0.7445], ["Sc", 0.2969, 0.2734, 0.638], ["O", 0.4949, 0.0382, 0.5094], ["O", 0.4237, 0.428, 0.612], ["O", 0.2263, 0.7419, 0.5105], ["O", 0.3686, 0.5672, 0.7041], ["Sc", 0.868, 0.108, 0.8554], ["O", 0.3768, 0.1371, 0.7551], ["O", 0.9763, 0.2603, 0.8649], ["Sc", 0.3682, 0.631, 0.8554], ["O", 0.1314, 0.1204, 0.9808], ["O", 0.058, 0.5198, 0.4995], ["O", 0.5623, 0.2537, 0.5694], ["O", 0.7457, 0.1942, 0.8909], ["Sc", 0.5068, 0.45, 0.7247], ["O", 0.9849, 0.718, 0.6543], ["O", 0.9355, 0.3894, 0.6516], ["Sc", 0.9797, 0.0659, 0.731], ["Sc", 0.2402, 0.2666, 0.7443], ["Sc", 0.385, 0.8331, 0.5419], ["Sc", 0.378, 0.8714, 0.9103], ["Sc", 0.1521, 0.7261, 0.6795], ["O", 0.2476, 0.4548, 0.5485], ["O", 0.2857, 0.1051, 0.6617], ["O", 0.7335, 0.2457, 0.6297], ["Sc", 0.9115, 0.6597, 0.6007], ["O", 0.5167, 0.4895, 0.513], ["O", 0.3437, 0.9081, 0.7999], ["O", 0.665, 0.6166, 0.8306], ["O", 0.7548, 0.901, 0.6479], ["O", 0.5897, 0.0933, 0.8149], ["Sc", 0.9401, 0.8461, 0.805], ["O", 0.3335, 0.2094, 0.5729], ["O", 0.1002, 0.5636, 0.7106], ["O", 0.0581, 0.0624, 0.5929], ["Sc", 0.4077, 0.3747, 0.5463], ["Sc", 0.4383, 0.8819, 0.6422], ["Sc", 0.6646, 0.6377, 0.6721], ["O", 0.8484, 0.1566, 0.7874], ["Sc", 0.6005, 0.452, 0.8405], ["Sc", 0.4927, 0.2389, 0.7936], ["O", 0.7634, 0.4209, 0.8583]]}, "definitions": "The barrier for holes is the channel's valence edge less the insulator's, and that for electrons is the insulator's conduction edge less the channel's. By our own rule, the glass's valence edge passes over one filled level for every 20 anions, which in oxides usually puts it 0.2 to 0.7 eV under the highest, and with nitrogen can put it further. Its conduction edge passes over up to as many empty levels that are spread over fewer than ten atoms.", "run_times": ["r²SCAN and HSE06 on the channel's crystal in our DFT code (8 atoms): 227 s on 16 vCPUs (AMD EPYC).", "melt, quench and vibrations of the glass with PET-MAD, 6 runs (105 atoms): 959 to 2,937 s each on 4 vCPUs (AMD EPYC, Intel Xeon).", "r²SCAN relaxation of the glass in our DFT code, 6 runs (105 atoms): 75 to 466 s each on 16 vCPUs (AMD EPYC, Intel Xeon).", "levels of the glass in our DFT code, once with HSE06 and twice with dielectric-dependent PBE0, 6 runs (105 atoms): 253 to 497 s each on 16 vCPUs (AMD EPYC).", "melt and quench of the insulator on the channel with PET-MAD, 10 runs (229 atoms): 1,100 to 5,242 s each on 16 vCPUs (AMD EPYC).", "r²SCAN relaxation of the stack in our DFT code, 10 runs (229 atoms): 213 to 710 s each on 16 vCPUs (AMD EPYC, Intel Xeon)."]}